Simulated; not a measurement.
{"material": "Pnma TiSi(110) on Pm-3m TbMg(100)", "family": "joints between two conductors", "design": {"substrate": "TbMg", "film": "TiSi", "fit": 1}, "method": "One abrupt interface between two stoichiometric slabs in vacuum, at 0 K, with the film strained to the substrate. Indices are on the axes of each space group's standard setting. Each crystal was relaxed beforehand in r²SCAN+rVV10 in VASP. The learned potential PET-MAD ranked its faces and endings, and with D3 chose the arrangement, and but for magnetic metals and some other magnets set the film's thinning and inner displacements and each slab's far face, which DFT holds as they are. r²SCAN+rVV10 in our DFT code (PAW, 480 eV, dipole correction) relaxed up to 6 Å on each side of the interface, and the same atoms of each slab alone, for up to three pairs of endings. The values are those of the pair with the highest work of separation less the cost of its two cuts, which is the potential's less what the bare slabs gain in DFT.", "check_against_measurements": {"summary": "The works were compared with published values for 30 pairs. The 6 pairs of solid elements, whose values rest on estimated surface energies, were 0.27 J/m² off (root mean square), but the 24 of a metal on a carbide, nitride or boride, mostly measured as liquid drops and then raised by 28% (the median by which the solid metals' calculated surface energies exceed their liquids' measured surface tensions), were 1.3 J/m² too high on average, and their differences hardly beat predicting none (1.15 against 1.26 J/m²). The work functions of 41 faces, nearly all of elements, were 0.31 eV off, and 0.11 eV too low on average. Works between other compounds, and the distance, are unchecked. About a fifth of the library was added after this comparison: most of its magnets, ordered alloys and semimetals, every crystal of over 24 atoms, and those with Pr, Nd or a noble gas.", "properties": {"work of separation": {"bar": "missed, with an error in a change of 1.18 J/m², against a bar of 0.45 and 1.44 for predicting no change", "least_change_taken_as_resolved": "1.45 J/m²"}, "contact potential": {"bar": "missed, with an error in a change of 0.41 eV, against a bar of 0.30 and 0.82 for predicting no change", "least_change_taken_as_resolved": "0.45 eV"}}}, "known_limit": "Where our DFT code holds a lanthanide's 4f shell in the core, it uses pslibrary's PAW files with an added f projector. That projector was set by agreement with VASP, so a repeat in VASP isn't wholly independent.", "warnings": ["The 4f electrons of Tb are held in the core, as for a trivalent atom, by pslibrary's PAW files with an added f projector that was set by agreement with VASP.", "Nothing tests how far the two crystals would react in time, or whether this interface could be grown. Other faces, endings or oxygen contents can give very different values."], "substrate": {"formula": "TbMg", "space_group": "Pm-3m", "lattice_lengths_A": [3.788, 3.788, 3.788], "face": "(100)", "cells_in_the_ending": 1, "outer_planes_before_relaxing": "Tb, Mg at 1.9 Å", "on_the_relaxed_bare_face": "each element's outermost atom lies at a depth of 0.0 Å for Tb and 1.8 Å for Mg", "bare_work_function_eV": 2.9}, "film": {"formula": "TiSi", "space_group": "Pnma", "lattice_lengths_A": [6.5, 3.627, 4.988], "face": "(110)", "cells_in_the_ending": 1, "outer_planes_before_relaxing": "Ti, Si₂ at 0.6 Å, Ti at 1.1 Å, Ti at 1.6 Å", "on_the_relaxed_bare_face": "each element's outermost atom lies at a depth of 0.0 Å for Ti and 0.0 Å for Si", "note": "The lattice lengths are the unstrained crystal's, and the bare levels the strained film's.", "bare_work_function_eV": 4.14}, "fit": "3 cells of TiSi(110) on 8 of TbMg(100), with [1-10] along [010], in 114.8 Å² and 160 atoms; the film is strained by +1.8% and +1.3% in the plane and −0.5% along its normal", "values": {"work_of_separation_J_per_m2": 2.69, "shortest_distance_across_A": 2.72, "contact_potential_eV": 1.24}, "standard_errors": {}, "definitions": {"work_of_separation_J_per_m2": "The energy to part the interface into two relaxed slabs, with the film still strained.", "shortest_distance_across_A": "The shortest distance between an atom of the substrate and one of the film.", "contact_potential_eV": "The film's work function less the substrate's, on the bare faces that join."}, "search": ["the learned potential PET-MAD, with D3's dispersion, relaxed 32 placings of 4 pairs of endings, and has a work of separation of 2.87 J/m² for this one", "TbMg ends, before relaxing and in one cell of its face, in Tb, Mg at 1.9 Å", "TiSi ends, before relaxing and in one cell of its face, in Ti, Si₂ at 0.6 Å, Ti at 1.1 Å, Ti at 1.6 Å", "the potential has no spin, and was given Y in place of Tb"], "other_endings": ["in the same DFT with TiSi ending in Si, Ti at 0.4 Å, Ti at 0.9 Å, Si₂ at 1.4 Å (the cut goes through a plane of Si₂, and leaves it partly filled, with Si), which ranks 0.16 J/m² behind: contact potential +1.49 eV and work of separation 2.59 J/m², with a bare work function of 4.39 eV for TiSi and Si–Tb nearest across (its joined cell's furthest atom, of Tb, moved 0.76 Å)", "in the same DFT with TbMg ending in Mg, Tb at 1.9 Å and TiSi ending in Si, Ti at 0.4 Å, Ti at 0.9 Å, Si₂ at 1.4 Å (the cut goes through a plane of Si₂, and leaves it partly filled, with Si), which ranks 0.76 J/m² behind: contact potential +0.80 eV and work of separation 1.98 J/m², with a bare work function of 3.59 eV for TbMg, a bare work function of 4.39 eV for TiSi and Si–Mg nearest across (its joined cell's furthest atom, of Mg, moved 1.06 Å)"], "bonding": "shortest distance across 2.72 Å (Ti–Tb, the film's atom first); contacts within 1.17 times their covalent radii and 0.7 Å of both atoms' shortest: Ti–Tb 11.3 per nm² at 2.72–3.50 Å, Si–Tb 17.4 per nm² at 2.75–3.40 Å", "structure": {"cell_A": [[7.577, 0.0, 0.0], [0.0, 15.154, 0.0], [0.0, 0.0, 40.32]], "symbols": "Mg Tb Mg Tb Mg Tb Mg Tb Mg Tb Mg Tb Mg Tb Mg Tb Mg Tb Mg Tb Mg Tb Mg Tb Mg Tb Mg Tb Mg Tb Mg Tb Mg Tb Mg Tb Mg Tb Mg Tb Mg Tb Mg Tb Mg Tb Mg Tb Mg Tb Mg Tb Mg Tb Mg Tb Mg Tb Mg Tb Mg Tb Mg Tb Ti Si Si Ti Ti Si Si Ti Ti Si Si Ti Ti Si Si Ti Ti Si Si Ti Ti Si Si Ti Ti Si Si Ti Ti Si Si Ti Ti Si Si Ti Ti Si Si Ti Ti Si Si Ti Ti Si Si Ti Ti Si Si Ti Ti Si Si Ti Ti Si Si Ti Ti Si Si Ti Ti Si Si Ti Ti Si Si Ti Ti Si Si Ti Ti Si Si Ti Ti Si Si Ti Ti Si Si Ti Ti Si Si Ti Ti Si Si Ti", "substrate_atoms": 64, "positions_from_the_learned_potential_A": [[1.89, 1.89, 6.82], [7.57, 15.15, 8.77], [1.9, 1.89, 10.69], [0.0, 0.0, 12.57], [1.89, 1.89, 14.46], [0.01, 0.06, 16.39], [2.23, 1.81, 18.35], [7.39, 0.18, 19.81], [1.89, 5.68, 6.82], [7.57, 3.79, 8.77], [1.9, 5.68, 10.69], [0.0, 3.79, 12.57], [1.89, 5.68, 14.46], [0.02, 3.77, 16.44], [2.2, 5.63, 18.6], [0.01, 3.63, 19.87], [1.89, 9.47, 6.82], [7.57, 7.58, 8.77], [1.9, 9.47, 10.69], [0.0, 7.58, 12.57], [1.89, 9.47, 14.46], [0.06, 7.49, 16.43], [2.0, 9.41, 18.49], [0.02, 7.48, 20.06], [1.89, 13.26, 6.82], [7.57, 11.36, 8.77], [1.9, 13.26, 10.69], [0.0, 11.37, 12.57], [1.89, 13.26, 14.46], [0.02, 11.4, 16.4], [2.1, 13.4, 18.22], [0.05, 11.64, 19.91], [5.68, 1.89, 6.82], [3.79, 15.15, 8.77], [5.68, 1.89, 10.69], [3.79, 0.0, 12.57], [5.68, 1.89, 14.46], [3.78, 0.02, 16.22], [5.37, 1.89, 18.21], [3.65, 14.78, 20.73], [5.68, 5.68, 6.82], [3.79, 3.79, 8.77], [5.68, 5.68, 10.69], [3.79, 3.79, 12.57], [5.68, 5.68, 14.46], [3.75, 3.82, 16.32], [5.49, 5.65, 18.32], [4.01, 3.63, 20.79], [5.68, 9.47, 6.82], [3.79, 7.58, 8.77], [5.68, 9.47, 10.69], [3.79, 7.58, 12.57], [5.68, 9.47, 14.46], [3.77, 7.57, 16.39], [5.69, 9.42, 18.19], [4.2, 7.78, 20.74], [5.68, 13.26, 6.82], [3.79, 11.36, 8.77], [5.68, 13.26, 10.69], [3.79, 11.37, 12.57], [5.68, 13.26, 14.46], [3.76, 11.32, 16.36], [5.47, 13.36, 18.14], [3.96, 11.29, 20.19], [4.78, 3.75, 33.5], [3.96, 6.27, 33.46], [7.26, 3.55, 33.21], [6.47, 6.18, 32.58], [1.85, 2.39, 32.16], [1.12, 4.97, 31.99], [4.32, 2.45, 31.47], [3.56, 4.91, 31.11], [6.49, 3.63, 30.65], [5.72, 6.05, 30.2], [1.39, 3.57, 29.97], [0.63, 6.16, 29.57], [3.53, 2.39, 29.06], [2.77, 5.0, 28.67], [6.03, 2.48, 28.4], [5.26, 4.92, 27.99], [0.62, 3.62, 27.51], [7.41, 6.05, 27.13], [3.09, 3.54, 26.82], [2.35, 6.17, 26.48], [5.25, 2.38, 25.94], [4.49, 4.98, 25.56], [0.15, 2.52, 25.27], [6.95, 4.94, 24.8], [2.35, 3.63, 24.35], [1.57, 6.09, 24.11], [4.85, 3.62, 23.59], [4.03, 6.14, 23.4], [6.98, 2.41, 22.85], [6.2, 5.16, 22.07], [1.83, 2.09, 21.74], [1.21, 4.86, 22.03], [4.78, 8.8, 33.5], [3.96, 11.32, 33.46], [7.26, 8.61, 33.21], [6.47, 11.23, 32.58], [1.85, 7.44, 32.16], [1.12, 10.02, 31.99], [4.32, 7.5, 31.47], [3.56, 9.96, 31.11], [6.49, 8.68, 30.65], [5.72, 11.1, 30.2], [1.39, 8.62, 29.97], [0.63, 11.21, 29.57], [3.53, 7.44, 29.06], [2.77, 10.06, 28.67], [6.03, 7.53, 28.4], [5.26, 9.98, 27.99], [0.62, 8.68, 27.51], [7.41, 11.11, 27.1], [3.11, 8.6, 26.83], [2.34, 11.21, 26.44], [5.26, 7.43, 25.95], [4.5, 10.04, 25.54], [0.18, 7.57, 25.34], [6.95, 9.97, 24.78], [2.35, 8.68, 24.42], [1.58, 11.15, 24.02], [4.81, 8.61, 23.59], [4.06, 11.17, 23.34], [7.01, 7.44, 23.02], [6.22, 9.94, 22.01], [1.89, 7.37, 22.17], [1.28, 9.84, 21.95], [4.78, 13.85, 33.5], [3.96, 1.22, 33.46], [7.26, 13.66, 33.21], [6.47, 1.13, 32.58], [1.85, 12.49, 32.16], [1.12, 15.07, 31.99], [4.32, 12.55, 31.47], [3.56, 15.01, 31.11], [6.49, 13.73, 30.65], [5.72, 1.0, 30.2], [1.39, 13.67, 29.97], [0.63, 1.11, 29.57], [3.53, 12.49, 29.06], [2.77, 15.11, 28.67], [6.03, 12.58, 28.4], [5.26, 15.03, 27.99], [0.62, 13.73, 27.51], [7.42, 1.02, 27.11], [3.1, 13.64, 26.82], [2.33, 1.11, 26.45], [5.25, 12.49, 25.92], [4.48, 15.08, 25.54], [0.15, 12.59, 25.27], [6.94, 15.03, 24.84], [2.3, 13.75, 24.39], [1.56, 1.11, 24.02], [4.71, 13.67, 23.55], [4.02, 1.19, 23.41], [6.95, 12.42, 22.88], [6.07, 0.01, 22.34], [1.99, 12.42, 21.97], [0.93, 14.75, 22.22]], "relaxed_positions_A": [[1.89, 1.89, 6.82], [7.57, 15.15, 8.77], [1.9, 1.89, 10.69], [0.0, 0.0, 12.57], [1.89, 1.89, 14.46], [0.02, 0.06, 16.38], [2.23, 1.8, 18.39], [7.32, 0.12, 19.77], [1.89, 5.68, 6.82], [7.57, 3.79, 8.77], [1.9, 5.68, 10.69], [0.0, 3.79, 12.57], [1.89, 5.68, 14.46], [0.03, 3.77, 16.44], [2.18, 5.62, 18.59], [0.01, 3.61, 19.9], [1.89, 9.47, 6.82], [7.57, 7.58, 8.77], [1.9, 9.47, 10.69], [0.0, 7.58, 12.57], [1.89, 9.47, 14.46], [0.06, 7.47, 16.41], [1.93, 9.44, 18.45], [-0.0, 7.52, 20.08], [1.89, 13.26, 6.82], [7.57, 11.36, 8.77], [1.9, 13.26, 10.69], [0.0, 11.37, 12.57], [1.89, 13.26, 14.46], [0.03, 11.39, 16.39], [2.06, 13.37, 18.23], [-0.05, 11.64, 19.92], [5.68, 1.89, 6.82], [3.79, 15.15, 8.77], [5.68, 1.89, 10.69], [3.79, 0.0, 12.57], [5.68, 1.89, 14.46], [3.76, 0.03, 16.21], [5.39, 1.9, 18.18], [3.72, 14.67, 20.79], [5.68, 5.68, 6.82], [3.79, 3.79, 8.77], [5.68, 5.68, 10.69], [3.79, 3.79, 12.57], [5.68, 5.68, 14.46], [3.74, 3.82, 16.3], [5.51, 5.66, 18.3], [4.06, 3.65, 20.77], [5.68, 9.47, 6.82], [3.79, 7.58, 8.77], [5.68, 9.47, 10.69], [3.79, 7.58, 12.57], [5.68, 9.47, 14.46], [3.77, 7.58, 16.39], [5.71, 9.41, 18.17], [4.22, 7.82, 20.74], [5.68, 13.26, 6.82], [3.79, 11.36, 8.77], [5.68, 13.26, 10.69], [3.79, 11.37, 12.57], [5.68, 13.26, 14.46], [3.76, 11.32, 16.35], [5.46, 13.34, 18.1], [3.94, 11.26, 20.13], [4.75, 3.74, 33.53], [3.93, 6.27, 33.49], [7.23, 3.55, 33.24], [6.44, 6.18, 32.6], [1.81, 2.38, 32.19], [1.09, 4.97, 32.02], [4.29, 2.44, 31.5], [3.53, 4.9, 31.14], [6.46, 3.62, 30.68], [5.68, 6.04, 30.23], [1.35, 3.57, 30.0], [0.6, 6.16, 29.6], [3.5, 2.38, 29.09], [2.74, 5.0, 28.7], [5.99, 2.48, 28.43], [5.23, 4.92, 28.02], [0.59, 3.62, 27.54], [7.39, 6.06, 27.14], [3.08, 3.54, 26.83], [2.34, 6.16, 26.49], [5.24, 2.38, 25.95], [4.49, 4.98, 25.57], [0.17, 2.51, 25.29], [6.96, 4.94, 24.8], [2.36, 3.65, 24.34], [1.58, 6.11, 24.11], [4.86, 3.63, 23.59], [4.07, 6.17, 23.42], [7.0, 2.42, 22.86], [6.2, 5.19, 22.09], [1.86, 2.15, 21.81], [1.21, 4.83, 22.04], [4.75, 8.79, 33.53], [3.93, 11.32, 33.49], [7.23, 8.6, 33.24], [6.44, 11.23, 32.6], [1.81, 7.44, 32.19], [1.09, 10.02, 32.02], [4.29, 7.49, 31.5], [3.53, 9.95, 31.14], [6.46, 8.68, 30.68], [5.68, 11.09, 30.23], [1.35, 8.62, 30.0], [0.6, 11.21, 29.6], [3.5, 7.43, 29.09], [2.74, 10.05, 28.7], [5.99, 7.53, 28.43], [5.23, 9.97, 28.02], [0.59, 8.67, 27.54], [7.38, 11.12, 27.12], [3.1, 8.6, 26.84], [2.32, 11.2, 26.46], [5.25, 7.43, 25.96], [4.49, 10.04, 25.54], [0.19, 7.57, 25.36], [6.97, 9.97, 24.8], [2.36, 8.7, 24.41], [1.59, 11.17, 24.02], [4.84, 8.64, 23.59], [4.09, 11.19, 23.32], [7.05, 7.46, 23.03], [6.25, 9.95, 22.05], [1.92, 7.36, 22.16], [1.3, 9.83, 21.95], [4.75, 13.84, 33.53], [3.93, 1.21, 33.49], [7.23, 13.65, 33.24], [6.44, 1.12, 32.6], [1.81, 12.49, 32.19], [1.09, 15.07, 32.02], [4.29, 12.55, 31.5], [3.53, 15.0, 31.14], [6.46, 13.73, 30.68], [5.68, 0.99, 30.23], [1.35, 13.67, 30.0], [0.6, 1.1, 29.6], [3.5, 12.48, 29.09], [2.74, 15.1, 28.7], [5.99, 12.58, 28.43], [5.23, 15.02, 28.02], [0.59, 13.72, 27.54], [7.39, 1.03, 27.14], [3.08, 13.64, 26.83], [2.32, 1.1, 26.46], [5.24, 12.48, 25.93], [4.48, 15.08, 25.56], [0.17, 12.59, 25.29], [6.97, 15.02, 24.85], [2.31, 13.76, 24.38], [1.57, 1.1, 24.03], [4.76, 13.67, 23.58], [4.06, 1.18, 23.42], [6.98, 12.46, 22.89], [6.12, 0.02, 22.36], [1.96, 12.41, 21.93], [0.97, 14.81, 22.16]], "largest_force_eV_per_A": 0.029}, "run_times": ["structure search with the learned potential PET-MAD and D3 (160 atoms): 162 s on 16 vCPUs (Intel Xeon).", "r²SCAN+rVV10 relaxation of a slab in our DFT code, 7 runs (64 to 160 atoms): 37 to 547 s each on 16 vCPUs (AMD EPYC).", "r²SCAN+rVV10 single point of a slab in our DFT code, 7 runs (64 to 160 atoms): 23 to 413 s each on 16 vCPUs (AMD EPYC)."]}